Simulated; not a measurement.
{"material": "amorphous SiO₂/largely crystalline HfO₂ with an oxide layer of 50% Li and 50% P", "family": "dipole layers between amorphous silica and largely crystalline hafnia", "design": {"dopant": "Li", "codopant": "P", "share": 50}, "added_cations_1e14_per_cm2": {"Li": 3.63, "P": 3.63}, "method": "Learned potentials made this structure. NEP89 quenched the two films, and PET-MAD relaxed them, and then, with every mass set to 25 u, melted the middle of the stack at 5000 K, held it at 3200 K for 4.5 ps, cooled it to 1400 K in 9 ps and then to 100 K, and relaxed it. r²SCAN at 500 eV (PAW, Γ point, dipole correction) then relaxed it for up to 12 steps, towards 0.12 eV/Å. Atoms tagged 0 stayed where the potentials put them, and those tagged 2 moved as one body. The undoped stacks' and crystalline oxides' values were calculated beforehand in the DFT code, with the same PAW files. A threshold shift is the vacuum step of a blank, which is the same stack with a layer of HfO₂, less this stack's. In trials with P alone, no chain of bonds joined the silica to the hafnia in 3 of 16 cells. The shift of such a cell is that of two separate faces with the oxide between them, and not of a bonded gate stack.", "check_against_measurements": "This method missed its check: for six elements, differences between mean shifts were 0.32 V off, where 0.25 was allowed and predicting no change gives 0.44. That supports a large change's direction, and not its size. The other quantities are unchecked. No measured shift was compared for Li. No measured shift was compared for P.", "limits": "There is no silicon channel, gate metal or fixed charge, and the layer was put at the interface by hand. The potentials have no explicit long-range electrostatics. PET-MAD's energies favour large dipoles more than r²SCAN's do, so it probably exaggerates differences between layers. The slab's free faces can set its gap. The melt's height is fixed by an assumed volume for each oxide, which the added thickness mostly repeats.", "note": "This is one small glass. Its step scatters from glass to glass by 0.6 to 1.2 V, depending on the layer, so only the mean of many is a prediction. A state's shares are as the DFT code divides it among the atoms, and another division would give other shares.", "zero_of_the_shifts": "The blank only adds HfO₂ to HfO₂, which should shift nothing, yet its vacuum step lies 0.26 ± 0.05 V from that of the stack with no layer, for an unknown cause. So the zero of these shifts is unsure by about that much, and those from the blank were mostly more negative than the measured ones.", "threshold_shift_of_all_cells_V": {"mean": -0.717, "standard_error": 0.1, "cells": 127, "mean_from_the_stack_with_no_layer": -0.445}, "r2SCAN": {"vacuum_step_hafnia_less_silica_eV": 0.791, "slab_gap_eV": 3.579, "highest_filled_state_shares": {"O": 0.96, "Si": 0.0, "Hf": 0.04, "P": 0.0, "Li": 0.0}, "lowest_empty_state_shares": {"O": 0.72, "Si": 0.27, "Hf": 0.0, "P": 0.0, "Li": 0.02}, "threshold_shift_V": -1.808, "largest_force_left_eV_per_angstrom": 0.11, "dopants": {"Li": {"effective_coordination_number": 3.38, "oxygen_bond_angstrom": 2.054, "share_of_its_oxygens_on_Si": 0.53, "share_of_its_oxygens_on_Hf": 0.33}, "P": {"effective_coordination_number": 3.95, "oxygen_bond_angstrom": 1.543, "share_of_its_oxygens_on_Si": 0.0, "share_of_its_oxygens_on_Hf": 0.88}}, "Si_O_Si_bridges": 46, "oxygens_on_one_Si": 4, "O_O_bonds": 0}, "structure_from_the_learned_potentials": {"cell_angstrom": [10.5, 10.5, 29.0], "elements": "O Si O O O Si Si Si Si O O Si O O O O Si O O O O O O Si O Si O O O O O Si O O O O Si O O Si O O Si O Si Si O O O Si Si Si Si O Si Si O Si O O O Si Si O O O O O O O O O O Hf O O O Hf Hf Hf O O O Hf O O O O Hf Hf Hf Hf O Hf Hf O O O O O Hf Hf O O O Hf Hf Hf O O O O O O O Hf O O O O O O O Hf O O Hf Hf Hf O O Hf O O O O Hf O O O O O O Hf O O O O O P P Li Li O O O Li P P Li O O O O", "tags": "10011101111111000001100011010111011110101011100001010001110100000111000122221112212121111111212211222121222122221112111221121212211122112211221211111111111111111111", "positions_angstrom": [[4.529, 9.284, 11.882], [4.524, 10.298, 5.862], [1.972, 4.996, 6.408], [3.356, 10.494, 9.879], [4.332, 5.648, 10.404], [4.489, 2.74, 11.762], [3.104, 3.962, 6.978], [1.532, 6.484, 13.341], [5.878, 9.1, 10.975], [0.969, 8.246, 10.465], [0.526, 5.605, 12.405], [0.7, 9.023, 11.971], [3.78, 1.36, 12.107], [7.566, 2.483, 10.054], [4.598, 0.019, 7.5], [3.506, 0.895, 5.199], [0.924, 6.164, 6.873], [7.426, 4.479, 6.255], [9.435, 8.549, 8.572], [2.976, 6.5, 12.543], [6.556, 0.064, 10.946], [1.912, 10.171, 6.804], [0.801, 6.593, 8.442], [9.848, 1.529, 6.206], [1.017, 8.017, 13.252], [9.598, 5.594, 11.708], [3.828, 8.836, 5.638], [8.132, 1.438, 12.4], [4.62, 3.964, 6.311], [3.696, 4.009, 12.388], [7.01, 5.167, 10.595], [10.374, 7.55, 9.465], [3.237, 8.404, 8.156], [6.002, 2.86, 12.244], [8.334, 6.087, 12.627], [5.6, 5.914, 12.685], [3.397, 10.415, 11.524], [7.57, 10.186, 7.455], [7.636, 3.366, 14.232], [2.565, 8.672, 6.682], [9.794, 9.638, 12.152], [9.697, 3.078, 6.613], [6.981, 2.206, 13.354], [6.774, 7.832, 11.384], [6.934, 6.268, 11.822], [2.15, 1.126, 6.082], [9.974, 0.565, 7.519], [9.91, 5.659, 6.489], [6.497, 2.114, 6.842], [4.673, 4.385, 9.376], [7.138, 0.727, 6.272], [7.834, 1.06, 10.815], [8.919, 4.444, 6.961], [8.658, 4.427, 8.579], [4.135, 9.626, 8.785], [8.076, 4.024, 10.035], [5.368, 8.828, 9.449], [4.15, 5.526, 12.082], [6.092, 4.233, 8.457], [1.958, 10.054, 12.071], [2.488, 2.455, 6.978], [8.942, 10.105, 8.337], [6.124, 3.7, 6.914], [1.508, 7.546, 6.199], [8.492, 1.073, 5.427], [9.307, 4.118, 11.104], [8.828, 0.272, 9.808], [9.504, 6.594, 10.403], [3.309, 4.565, 8.443], [6.03, 0.002, 5.326], [0.724, 1.404, 5.349], [4.527, 2.985, 10.149], [3.715, 2.661, 21.983], [5.466, 3.778, 22.265], [0.219, 5.188, 21.783], [5.459, 5.149, 23.733], [1.917, 6.452, 19.945], [7.245, 10.405, 19.62], [7.3, 5.094, 19.6], [7.218, 1.195, 23.374], [7.216, 10.438, 21.792], [1.59, 5.926, 14.82], [1.964, 10.399, 23.746], [1.468, 4.516, 16.221], [7.213, 7.912, 21.975], [7.647, 3.93, 17.971], [1.859, 9.17, 20.116], [9.166, 6.318, 19.103], [2.098, 7.88, 18.538], [5.524, 8.237, 18.266], [0.327, 5.202, 19.622], [9.185, 2.514, 18.533], [3.704, 5.189, 21.783], [5.599, 0.551, 16.043], [8.969, 3.777, 22.267], [8.962, 5.152, 23.734], [0.283, 1.463, 19.172], [5.45, 4.3, 20.086], [8.971, 10.399, 23.744], [5.466, 10.4, 23.747], [5.463, 9.03, 22.274], [3.646, 5.181, 19.671], [3.712, 10.437, 21.79], [5.703, 9.051, 20.071], [0.218, 2.662, 21.985], [3.709, 6.44, 23.368], [1.966, 3.779, 22.271], [0.139, 10.086, 19.654], [0.217, 10.439, 21.786], [0.212, 7.913, 21.978], [5.469, 2.342, 23.794], [1.958, 7.592, 23.798], [0.974, 6.271, 17.48], [9.562, 8.9, 15.99], [6.071, 10.398, 17.917], [3.717, 1.192, 23.374], [6.07, 1.233, 14.238], [7.697, 1.756, 19.584], [4.918, 8.739, 16.146], [1.968, 2.342, 23.801], [5.464, 7.589, 23.796], [9.12, 3.946, 20.14], [1.223, 2.286, 16.523], [7.211, 6.442, 23.363], [3.331, 3.894, 15.467], [7.208, 5.188, 21.779], [7.681, 4.266, 15.999], [8.964, 9.03, 22.27], [0.218, 1.191, 23.374], [8.765, 5.855, 16.04], [6.5, 6.588, 18.727], [9.569, 7.139, 17.328], [7.22, 2.663, 21.98], [8.959, 7.592, 23.795], [0.246, 8.651, 18.222], [0.245, 3.975, 18.037], [1.962, 9.03, 22.271], [3.711, 7.913, 21.984], [3.498, 9.388, 17.987], [3.592, 4.18, 17.795], [1.962, 5.15, 23.745], [8.967, 2.342, 23.801], [8.87, 9.326, 20.181], [0.212, 6.444, 23.368], [9.125, 2.506, 16.405], [7.543, 10.323, 15.693], [8.863, 0.131, 17.849], [5.636, 4.71, 16.191], [2.054, 3.926, 20.077], [3.478, 9.316, 16.416], [10.496, 2.257, 15.587], [1.655, 2.598, 18.624], [0.72, 9.433, 15.116], [0.156, 3.645, 14.885], [10.392, 1.002, 14.774], [5.048, 2.392, 16.709], [9.314, 0.31, 13.413], [4.439, 3.794, 16.517], [8.428, 9.651, 16.718], [2.7, 6.898, 9.529], [3.567, 0.202, 15.774], [7.746, 8.45, 17.489], [3.952, 6.89, 18.517], [2.246, 8.514, 16.093]]}, "structure_after_r2SCAN": {"cell_angstrom": [10.5, 10.5, 29.0], "elements": "O Si O O O Si Si Si Si O O Si O O O O Si O O O O O O Si O Si O O O O O Si O O O O Si O O Si O O Si O Si Si O O O Si Si Si Si O Si Si O Si O O O Si Si O O O O O O O O O O Hf O O O Hf Hf Hf O O O Hf O O O O Hf Hf Hf Hf O Hf Hf O O O O O Hf Hf O O O Hf Hf Hf O O O O O O O Hf O O O O O O O Hf O O Hf Hf Hf O O Hf O O O O Hf O O O O O O Hf O O O O O P P Li Li O O O Li P P Li O O O O", "tags": "10011101111111000001100011010111011110101011100001010001110100000111000122221112212121111111212211222121222122221112111221121212211122112211221211111111111111111111", "positions_angstrom": [[4.566, 9.321, 11.873], [4.524, 10.298, 5.862], [1.972, 4.996, 6.408], [3.367, 10.51, 9.874], [4.409, 5.64, 10.37], [4.601, 2.728, 11.829], [3.104, 3.962, 6.978], [1.653, 6.432, 13.266], [5.916, 9.136, 10.968], [1.039, 8.193, 10.458], [0.548, 5.631, 12.381], [0.756, 8.968, 11.979], [3.803, 1.378, 12.118], [7.571, 2.497, 10.016], [4.598, 0.019, 7.5], [3.506, 0.895, 5.199], [0.924, 6.164, 6.873], [7.426, 4.479, 6.255], [9.435, 8.549, 8.572], [2.997, 6.508, 12.302], [6.608, 0.093, 10.924], [1.912, 10.171, 6.804], [0.801, 6.593, 8.442], [9.848, 1.529, 6.206], [1.186, 7.99, 13.262], [9.621, 5.606, 11.699], [3.828, 8.836, 5.638], [8.372, 1.45, 12.268], [4.62, 3.964, 6.311], [3.828, 4.024, 12.43], [7.045, 5.181, 10.606], [10.391, 7.555, 9.464], [3.237, 8.404, 8.156], [6.093, 2.747, 12.392], [8.37, 6.105, 12.627], [5.64, 5.978, 12.673], [3.417, 10.44, 11.522], [7.57, 10.186, 7.455], [7.952, 3.217, 14.209], [2.565, 8.672, 6.682], [9.797, 9.444, 12.11], [9.697, 3.078, 6.613], [7.26, 2.087, 13.329], [6.817, 7.862, 11.354], [6.98, 6.307, 11.816], [2.15, 1.126, 6.082], [9.974, 0.565, 7.519], [9.91, 5.659, 6.489], [6.497, 2.114, 6.842], [4.682, 4.365, 9.37], [7.138, 0.727, 6.272], [7.896, 1.078, 10.77], [8.919, 4.444, 6.961], [8.658, 4.427, 8.579], [4.135, 9.626, 8.785], [8.095, 4.033, 10.041], [5.381, 8.852, 9.448], [4.231, 5.531, 12.033], [6.092, 4.233, 8.457], [1.974, 10.05, 12.044], [2.488, 2.455, 6.978], [8.942, 10.105, 8.337], [6.124, 3.7, 6.914], [1.508, 7.546, 6.199], [8.492, 1.073, 5.427], [9.336, 4.13, 11.093], [8.883, 0.282, 9.785], [9.514, 6.6, 10.391], [3.309, 4.565, 8.443], [6.03, 0.002, 5.326], [0.724, 1.404, 5.349], [4.624, 2.995, 10.21], [4.575, 2.297, 21.898], [6.325, 3.414, 22.18], [1.078, 4.824, 21.698], [6.318, 4.785, 23.648], [2.715, 6.095, 19.835], [8.092, 10.054, 19.532], [8.136, 4.778, 19.537], [8.078, 0.831, 23.289], [8.075, 10.074, 21.707], [1.922, 5.76, 14.664], [2.824, 10.034, 23.661], [1.958, 4.254, 16.021], [8.072, 7.548, 21.89], [8.403, 3.581, 17.925], [2.707, 8.81, 20.017], [9.994, 5.994, 19.074], [2.892, 7.511, 18.445], [6.321, 7.89, 18.179], [1.149, 4.819, 19.547], [9.994, 2.151, 18.379], [4.563, 4.825, 21.698], [6.304, 0.248, 16.001], [9.828, 3.412, 22.182], [9.822, 4.787, 23.649], [1.143, 1.135, 19.0], [6.304, 3.989, 20.025], [9.83, 10.035, 23.659], [6.325, 10.035, 23.662], [6.322, 8.665, 22.189], [4.48, 4.836, 19.616], [4.572, 10.073, 21.705], [6.551, 8.683, 19.966], [1.077, 2.298, 21.9], [4.568, 6.076, 23.283], [2.825, 3.415, 22.186], [1.02, 9.783, 19.59], [1.077, 10.075, 21.701], [1.071, 7.549, 21.893], [6.329, 1.978, 23.709], [2.817, 7.228, 23.713], [1.704, 5.961, 17.368], [10.296, 8.604, 15.896], [6.835, 10.155, 17.849], [4.576, 0.828, 23.289], [6.645, 0.856, 14.126], [8.599, 1.386, 19.524], [5.712, 8.454, 16.03], [2.828, 1.977, 23.716], [6.323, 7.225, 23.711], [9.967, 3.578, 20.03], [1.783, 2.025, 16.126], [8.07, 6.078, 23.278], [3.944, 3.852, 15.55], [8.068, 4.824, 21.694], [8.34, 4.024, 15.991], [9.823, 8.666, 22.185], [1.077, 0.826, 23.289], [9.518, 5.555, 16.049], [7.343, 6.258, 18.604], [10.329, 6.87, 17.322], [8.079, 2.299, 21.895], [9.818, 7.228, 23.71], [1.064, 8.367, 18.124], [1.049, 3.63, 17.89], [2.821, 8.666, 22.186], [4.57, 7.548, 21.899], [4.273, 9.012, 17.873], [4.447, 3.704, 17.887], [2.822, 4.786, 23.66], [9.826, 1.978, 23.716], [9.739, 9.009, 20.07], [1.071, 6.08, 23.283], [9.716, 2.271, 16.232], [8.265, 10.011, 15.559], [9.652, -0.104, 17.669], [6.307, 4.528, 16.244], [2.861, 3.582, 20.009], [4.247, 8.961, 16.305], [11.001, 2.024, 15.274], [2.546, 2.319, 18.565], [1.408, 9.14, 15.005], [0.619, 3.433, 14.613], [10.792, 0.789, 14.463], [5.744, 2.159, 16.416], [9.307, -0.03, 13.568], [5.131, 3.573, 16.505], [9.18, 9.385, 16.6], [2.67, 6.992, 9.812], [4.276, -0.124, 15.723], [8.508, 8.228, 17.451], [4.77, 6.536, 18.444], [3.046, 8.138, 15.938]]}, "run_times": ["melt and quench of 2 cells with the learned potential PET-MAD, 64 runs (164 atoms): 2,331 to 5,961 s each on 4 vCPUs (AMD EPYC, Intel Xeon).", "r²SCAN relaxation, 128 runs (164 atoms): 110 to 1,378 s each on 16 vCPUs (AMD EPYC, Intel Xeon).", "HSE06 single point, 4 runs (164 atoms): 411 to 694 s each on 16 vCPUs (AMD EPYC, Intel Xeon)."]}